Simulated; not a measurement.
{"formula": "V6O11F", "space_group": "C2", "property": "Bader charges", "method": {"name": "r²SCAN+U (U = 1 eV on V), with Bader's analysis of the density", "program": "our DFT code", "known_error": "In our tests on over 100 crystals, our DFT code's and VASP's mean charges of an element differed by 0.01 e in the median, and by about 0.3 e at most, in perchlorates, where our DFT code's match a calculation with all the electrons."}, "notes": ["Sites are numbered by element in the order of the structure's list, and are given only where an element's atoms differ by 0.05 e or more.", "A Bader charge is not an oxidation state: in a salt it's usually smaller, and in an alloy it also counts how the atoms share the space.", "Our own script averages the atoms' charges, and gives any maximum of the density on a bond between two like atoms of a non-metal or metalloid to those atoms.", "Electrons between the atoms, as in an electride, count as an atom's unless the density has a maximum there.", "The remaining notes are on the crystal's structure and ground state.", "r²SCAN+U can choose the wrong magnetic order, or give one to a crystal that really has none.", "A U can give moments to a compound with one d electron that really has none, as it does the metal SrVO₃, and VO₂, whose ions really pair."], "caution": "The crystal's structure or ground state is in some doubt; see the notes after the results.", "values": {"mean_charges_e": {"V": 2.2, "O": -1.13, "F": -0.77}, "charges_of_unlike_sites_e": {"O1": -1.09, "O2": -1.13, "O3": -1.14, "O4": -1.13, "O5": -1.13, "O6": -1.14}, "mean_basin_volumes_Å3": {"V": 7.0, "O": 11.5, "F": 11.0}}, "structure": {"cell": {"a": 8.672, "b": 6.391, "c": 6.935, "beta": 110.56}, "sites": [["V", "2a", 0, 0, 0], ["V", "2b", 0, 0.0384, 0.5], ["V", "4c", 0.1674, 0.539, 0.6691], ["V", "4c", 0.1797, 0.5371, 0.1832], ["O", "2a", 0, 0.7299, 0], ["O", "4c", 0.0629, 0.5322, 0.3603], ["O", "4c", 0.0979, 0.0369, 0.2961], ["O", "4c", 0.1648, 0.8352, 0.6629], ["O", "4c", 0.1675, 0.2344, 0.6638], ["O", "4c", 0.2353, 0.0329, 0.0337], ["F", "2a", 0, 0.3293, 0]], "relaxed_in": "r²SCAN+U (U = 1 eV on V)", "starting_structure": "a calculated one from the Alexandria database"}, "ground_state": {"method": "r²SCAN+U", "program": "our DFT code", "energy_above_hull_meV_per_atom": 6, "magnetic_order": "ferromagnetic"}, "notes_on_the_results": {"notes": ["The remaining notes are on the crystal's structure and ground state.", "The ground state's Fermi level lies about 0.3 eV above a gap of about 0.4 eV, with 1 electron between them for every 18 atoms.", "The crystal comes out as a metal with its U, which suits insulators: a U favours moments, and an order of charges or orbitals that would open a gap can be missed."]}, "run_times": {"this_property": ["Our DFT code, r²SCAN+U single point with Bader charges (18 atoms, 480 k-points, spin-polarised): 1.8 min on 16 vCPUs (AMD EPYC)."]}}